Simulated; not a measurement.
{"formula": "Ca2Ir2GeSi", "space_group": "P4mm", "property": "electric field gradients and quadrupole couplings", "method": {"name": "r²SCAN", "program": "dft", "known_error": "These runs use's own PAW data, which differ from the ground state's."}, "notes": ["The gradients are for atoms at rest. Vzz is the tensor's principal value of largest size. A coupling is the size of eQVzz/h, for the isotope's tabulated quadrupole moment Q (Stone, IAEA, INDC(NDS)-0833, 2021). A site's number counts its element's sites in the structure's order.", "Spin–orbit coupling is left out, which can move the gradients at and beside Ir. In our tests it moved some heavy elements' by next to nothing, and Bi's in Bi₂Se₃ by over half."], "caution": "Some of these results are doubtful; see the notes after them.", "values": {"sites": {"Ca1": {"Vzz_1e21_V_per_m2": -1.13, "asymmetry": 0.0, "isotope": "43Ca", "quadrupole_coupling_size_MHz": 1.11, "highest_NQR_line_MHz": 0.239}, "Ca2": {"Vzz_1e21_V_per_m2": -1.17, "asymmetry": 0.0, "isotope": "43Ca", "quadrupole_coupling_size_MHz": 1.16, "highest_NQR_line_MHz": 0.248}, "Ir": {"Vzz_1e21_V_per_m2": 7.42, "asymmetry": 0.72, "Vzz_axis": "along c", "isotope": "191Ir", "quadrupole_coupling_size_MHz": 146, "highest_NQR_line_MHz": 79.2}, "Ge": {"Vzz_1e21_V_per_m2": -2.31, "asymmetry": 0.0, "isotope": "73Ge", "quadrupole_coupling_size_MHz": 10.9, "highest_NQR_line_MHz": 1.82}, "Si": {"Vzz_1e21_V_per_m2": -0.29, "asymmetry": 0.0}}}, "structure": {"cell": {"a": 4.145, "c": 6.976}, "sites": [["Ca", "1a", 0, 0, 0], ["Ca", "1b", 0.5, 0.5, 0.3466], ["Ir", "2c", 0.5, 0, 0.6781], ["Ge", "1a", 0, 0, 0.4716], ["Si", "1b", 0.5, 0.5, 0.8555]], "relaxed_in": "r²SCAN", "starting_structure": "a calculated one from the Open Quantum Materials Database"}, "ground_state": {"method": "r²SCAN", "program": "dft", "energy_above_hull_meV_per_atom": 68, "magnetic_order": "none"}, "notes_on_the_results": {"notes": ["By Löwdin's projections in the DFT code, Ir's d orbitals hold 8.11 electrons, and dxy + dx²−y² − (dxz + dyz)/2 − dz² is −0.19, with z along the axis of Vzz. These counts move charge from anions to cations, so they compare only between sites with like neighbours, and to about 0.03 electron. A positive imbalance makes Vzz more positive, but uneven p orbitals, which aren't counted, often outweigh it.", "The gradient at Ir is less sure than the known error says.", "At Ca1, Ca2, Ge and Si, a coarser mesh of k-points may change the gradient by up to a quarter, or by 0.04 × 10²¹ V/m² where it is small."]}, "run_times": {"this_property": ["r²SCAN single point with electric field gradients (6 atoms, 3,136 k-points): 59 s on 4 vCPUs (Intel Xeon).", "r²SCAN single point with electric field gradients on a coarser k-mesh as a check (6 atoms, 1,536 k-points): 32 s on 4 vCPUs (Intel Xeon).", "r²SCAN single point (6 atoms, 720 k-points): 18 s on 4 vCPUs (AMD EPYC).", "Together these used 7.3 vCPU-minutes."]}}